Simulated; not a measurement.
{"formula": "RbCuVTe3", "space_group": "P2_1/m", "property": "orbital make-up of the electronic states", "method": {"name": "r²SCAN+rVV10, with Löwdin's projections of the states", "program": "our DFT code", "known_error": "In our tests on 61 crystals, our DFT code and VASP agreed within 0.05 eV on a centre and 1 point on a share nine times in ten, but another choice of orbitals often changes a share by 10 to 60% of itself, and typically moves a centre by 0.1 eV, or by 0.3 for an early metal's d and 0.7 for a metal's p."}, "notes": ["Our DFT code projects the states on free atoms' orbitals, made orthogonal by Löwdin's method, and our own script averages over energy, so counts and shares are approximate.", "A shell's centre is the mean energy of the middle 80% of its filled states, over all its element's atoms, and its marks are the means around their 10% and 90% points. Its count includes its share of the bonds, so a formally empty shell has one too.", "Energies are from the valence-band top, and states are counted down to −12 eV, or −17 for Rb 4p, V 3d, Te 5s and Te 5p. A shell may have gaps between its marks, so its centre is a mean and needn't be a level. Weight in a distant band can pull a mark far out, and the centre too.", "The shares of the highest filled and the lowest empty state are means over any states that are degenerate with them. Those within 0.3 eV can differ, since a flatter band nearby can outweigh that state.", "The rest of the states lies in shells that aren't named, such as most elements' outer s, or in no orbital, as between the atoms. Most metals' empty p shells aren't projected on, so their neighbours' counts and shares take in part of that weight.", "These states are calculated without spin–orbit coupling, which would split Rb 4p and Te 5p.", "The remaining notes are on the crystal's structure and ground state.", "r²SCAN+rVV10 can choose the wrong magnetic order, or give one to a crystal that really has none."], "caution": "The crystal's structure or ground state is in some doubt; see the notes after the results.", "structure": {"cell": {"a": 9.45, "b": 3.973, "c": 10.46, "beta": 117.58}, "sites": [["Rb", "2e", 0.018, 0.25, 0.2585], ["Cu", "2e", 0.5183, 0.25, 0.5982], ["V", "2e", 0.4691, 0.25, 0.1642], ["Te", "2e", 0.3375, 0.25, 0.8647], ["Te", "2e", 0.6766, 0.25, 0.4477], ["Te", "2e", 0.7403, 0.25, 0.8563]], "relaxed_in": "r²SCAN+rVV10", "starting_structure": "a calculated one from the Alexandria database"}, "values": {"filled_shells": {"Rb 4p": {"electrons_per_atom": 6.0, "centre_eV": -11.69, "lower_mark_eV": -12.0, "upper_mark_eV": -11.2}, "Cu 3d": {"electrons_per_atom": 9.8, "centre_eV": -2.72, "lower_mark_eV": -3.8, "upper_mark_eV": -1.3}, "V 3d": {"electrons_per_atom": 3.8, "centre_eV": -1.39, "lower_mark_eV": -3.8, "upper_mark_eV": -0.2}, "Te 5s": {"electrons_per_atom": 1.8, "centre_eV": -11.0, "lower_mark_eV": -12.0, "upper_mark_eV": -8.4}, "Te 5p": {"electrons_per_atom": 4.7, "centre_eV": -2.53, "lower_mark_eV": -4.5, "upper_mark_eV": -0.7}}, "shares_within_0.3_eV_of_the_valence_band_top_percent": {"V 3d": 52, "Te 5p": 38, "Cu 3d": 6, "Te 5s": 1, "the rest": 4}, "shares_within_0.3_eV_of_the_conduction_band_bottom_percent": {"V 3d": 50, "Te 5p": 40, "Cu 3d": 6, "Te 5s": 1, "the rest": 4}, "shares_of_the_highest_filled_state_percent": {"V 3d": 55, "Te 5p": 36, "Cu 3d": 5, "the rest": 4}, "shares_of_the_lowest_empty_state_percent": {"Te 5p": 56, "V 3d": 31, "Cu 3d": 5, "Te 5s": 2, "the rest": 6}}, "ground_state": {"method": "r²SCAN+rVV10", "program": "our DFT code", "energy_above_hull_meV_per_atom": 16, "magnetic_order": "antiferromagnetic"}, "notes_on_the_results": {"notes": ["The highest energy at which Rb 4p holds most of the states is −11.41 eV, with no empty range between that and the next filled states.", "The remaining notes are on the crystal's structure and ground state.", "A non-collinear magnetic order, of which none was calculated, is likely to be lower.", "In its magnetic order, a distortion strains the crystal by up to 0.3% and shifts atoms by up to 0.05 Å, which is averaged out in the structure that is given.", "The ground state's band edges weren't searched for again with spin–orbit coupling, so its gap with that may be too wide.", "Calculated moments can open a gap as narrow as this crystal's in one that is really a metal, as r²SCAN's do in TaSe₂, though a real gap may also be wider."]}, "run_times": {"this_property": ["Our DFT code, r²SCAN+rVV10 single point with density of states (48 atoms, 36 k-points, 175-point k-mesh for the density of states, spin-polarised): 29 min on 16 vCPUs (Intel Xeon)."]}}